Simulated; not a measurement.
{"formula": "Sr3Ti2O5F4", "space_group": "I4/mmm", "property": "electric field gradients and quadrupole couplings", "method": {"name": "r²SCAN", "program": "dft", "known_error": "In our tests on 74 crystals, 83 quadrupole couplings of various elements lay typically 10% from the measured ones, and within 25% four times in five, though small ones can be far off."}, "notes": ["The gradients are for atoms at rest. Vzz is the tensor's principal value of largest size. A coupling is the size of eQVzz/h, for the isotope's tabulated quadrupole moment Q (Stone, IAEA, INDC(NDS)-0833, 2021). A site's number counts its element's sites in the structure's order.", "The remaining notes are on the crystal's structure and ground state.", "The gap in r²SCAN is typically 20 to 30% too narrow, by our tests."], "structure": {"cell": {"a": 3.889, "c": 23.201}, "sites": [["Sr", "2a", 0, 0, 0], ["Sr", "4e", 0, 0, 0.186], ["Ti", "4e", 0, 0, 0.4174], ["O", "2b", 0, 0, 0.5], ["O", "8g", 0, 0.5, 0.0846], ["F", "4d", 0, 0.5, 0.25], ["F", "4e", 0, 0, 0.3329]], "relaxed_in": "r²SCAN", "starting_structure": "a calculated one from the Open Quantum Materials Database"}, "values": {"sites": {"Sr1": {"Vzz_1e21_V_per_m2": -1.78, "asymmetry": 0.0, "isotope": "87Sr", "quadrupole_coupling_size_MHz": 13.1, "highest_NQR_line_MHz": 2.19}, "Sr2": {"Vzz_1e21_V_per_m2": -0.64, "asymmetry": 0.0, "isotope": "87Sr", "quadrupole_coupling_size_MHz": 4.72, "highest_NQR_line_MHz": 0.787}, "Ti": {"Vzz_1e21_V_per_m2": 2.91, "asymmetry": 0.0, "Vzz_axis": "along c (along its bonds to F and O)", "isotope": "49Ti", "quadrupole_coupling_size_MHz": 17.4, "highest_NQR_line_MHz": 3.72}, "O1": {"Vzz_1e21_V_per_m2": 1.83, "asymmetry": 0.0, "isotope": "17O", "quadrupole_coupling_size_MHz": 1.14, "highest_NQR_line_MHz": 0.341}, "O2": {"Vzz_1e21_V_per_m2": -1.97, "asymmetry": 0.45, "isotope": "17O", "quadrupole_coupling_size_MHz": 1.22, "highest_NQR_line_MHz": 0.352}, "F1": {"Vzz_1e21_V_per_m2": 1.79, "asymmetry": 0.0}, "F2": {"Vzz_1e21_V_per_m2": 1.77, "asymmetry": 0.0}}}, "ground_state": {"method": "r²SCAN", "program": "dft", "energy_above_hull_meV_per_atom": 53, "magnetic_order": "none"}, "run_times": {"this_property": ["r²SCAN single point with electric field gradients (14 atoms, 256 k-points): 10 s on 4 vCPUs (AMD EPYC)."]}}